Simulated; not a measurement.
{"formula": "PrMn2Si2", "space_group": "I4/mmm", "property": "surface energy and work function", "of": {"face": "(1 0 1)", "termination": "half a plane of Pr, with Mn at 0.96 Å beneath it as cut"}, "method": {"name": "r²SCAN on a slab", "program": "our DFT code", "known_error": "In our r²SCAN tests on four faces of Fe and Ni, work functions were 0.25 to 1.0 eV too low, and Fe's mean surface energy matched measurement; other magnets' are untested."}, "notes": ["The slab was started in the crystal's magnetic order, and no other was tried at the face.", "The surface stress is rough: in our test on one face of a metal, it went from 0.8 to 1.9 N/m with the mesh and the thickness.", "The moments are sizes, for each element's outermost atoms, however deep those lie. Each is within a sphere whose radius is about 0.4 of its atom's shortest bond, so a change in that bond at the face changes the value by that alone.", "The cut leaves half of one plane on each side, and a face that ends in a whole plane can have very different values.", "The cut breaks 17.1 Pr–Mn (3.34 Å), 17.1 Pr–Si (3.18 Å), 8.6 Mn–Mn (2.93 Å) and 8.6 Mn–Si (2.49 Å) bonds per nm², for the two new faces together.", "The slab is bare and stoichiometric. A learned potential (PET-OMat) chose its cut and starting positions, from which r²SCAN relaxed it. A reconstruction may have been missed, and no other thickness was tried.", "The remaining notes are on the crystal's structure and ground state.", "Pr is calculated as trivalent, with its 4f electrons held in the core, so their moment and levels are left out. Its PAW file is pslibrary's, regenerated with an added f projector that was set by agreement with VASP.", "r²SCAN can give a metal moments that are too large, or that the real one lacks, and can choose the wrong order.", "r²SCAN's large moments on Mn made several metals' volumes over 5% too large in our tests."], "caution": "The crystal's structure or ground state is in some doubt; see the notes after the results.", "structure": {"cell": {"a": 4.149, "c": 10.482}, "sites": [["Pr", "2a", 0, 0, 0], ["Mn", "4d", 0, 0.5, 0.25], ["Si", "4e", 0, 0, 0.382]], "relaxed_in": "r²SCAN", "starting_structure": "a measured one from the Crystallography Open Database", "slab": {"atoms": 30, "thickness_A": 11.6, "surface_cell": {"a": 4.15, "b": 11.27, "gamma": 90.0}}}, "values": {"surface_energy_J_per_m2": 1.63, "work_function_eV": 3.03, "tensile_surface_stress_averaged_over_directions_N_per_m": 0.3, "outer_atoms_move_out_from_slab_middle_A": {"Pr": -0.23}, "moment_within_spheres_of_topmost_atoms_μB": {"Mn": 3.71}, "their_moment_within_spheres_in_the_crystal_μB": {"Mn": 3.46}}, "ground_state": {"method": "r²SCAN", "program": "our DFT code", "energy_above_hull_meV_per_atom": 0, "magnetic_order_without_4f_moments": "antiferromagnetic"}, "notes_on_the_results": {"notes": ["Another cut of this face gives 1.63 J/m², as the mean of its two sides.", "The remaining notes are on the crystal's structure and ground state.", "Its volume ends 6% larger than in the measured structure from which it began, which is beyond the usual error."]}, "run_times": {"this_property": ["The learned potential PET-OMat, first guess at the structure, which DFT may not use (5 atoms): 17 s on 4 vCPUs (AMD EPYC).", "The learned potential PET-OMat, screening and relaxations of candidate slabs, 3 runs (at most 96 atoms): from 31 s (1 face) to 2.1 min (13 faces) on 16 vCPUs (AMD EPYC), summing to 3.6 min.", "Our DFT code, r²SCAN relaxation in a fixed cell, 5 runs (spin-polarised, cell with vacuum): from 21 s (10 atoms, 81 k-points, 4 steps) to 2.1 min (30 atoms, 36 k-points, 5 steps) on 16 vCPUs (AMD EPYC), summing to 5.1 min.", "Our DFT code, r²SCAN single point, 10 runs (spin-polarised): from 29 s (10 atoms, 196 k-points, cell with vacuum) to 1.9 min (30 atoms, 70 k-points, cell with vacuum) on 16 vCPUs (AMD EPYC), summing to 9.7 min.", "Together these used 4.9 vCPU-hours.", "These runs were for 5 cuts of its faces together."]}}